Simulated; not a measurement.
{"formula": "Zn2WMoO6", "space_group": "P2_1/c", "property": "effective masses", "method": {"name": "r²SCAN+U without spin–orbit coupling or phonons, as the bare bands' conductivity masses, averaged over each edge's carriers at 300 K", "program": "The DFT code and BoltzTraP2 26.3.1"}, "notes": ["A carrier's mass is the harmonic mean over directions.", "The distance to the next band is the least at one k-point, among the states within 0.1 eV of the edge.", "A density-of-states mass is that of one band with both spins which would hold as many carriers.", "Spin–orbit coupling on its heavy atoms can change the masses markedly.", "The moments are held in their order, which a real crystal may have lost at 300 K. Another order, even of nearly the same energy, can halve or double a heavy mass.", "These masses can depend strongly on the U, and with the same U two codes differed by a quarter in one of our tests. Real carriers in such a crystal may hop as small polarons, which are left out.", "Coordinates of k are in the reciprocal axes of the conventional cell.", "The remaining notes are on the crystal's structure and ground state.", "The gap in r²SCAN+U may be too narrow, but a U on Mo or W can also open a gap in a crystal that is really a metal.", "The magnetic orders were compared without spin–orbit coupling, which is strong on W, and can change which is lowest.", "r²SCAN+U can choose the wrong magnetic order, or give one to a crystal that really has none."], "caution": "Some of these results are doubtful; see the notes after them.", "structure": {"cell": {"a": 5.278, "b": 5.291, "c": 9.305, "beta": 123.53}, "sites": [["Zn", "4e", 0.2681, 0.0217, 0.7511], ["W", "2a", 0, 0, 0], ["Mo", "2d", 0.5, 0, 0.5], ["O", "4e", 0.0818, 0.1784, 0.424], ["O", "4e", 0.2581, 0.6581, 0.4397], ["O", "4e", 0.3588, 0.1057, 0.2403]], "relaxed_in": "r²SCAN+U (U = 3 eV on W and 2.7 eV on Mo)", "starting_structure": "a calculated one from the Alexandria database"}, "values": {"electron_mass_mₑ": 1.2, "electron_masses_by_direction_mₑ": {"at 15° from [10−1]": 0.89, "along b": 0.94, "at 21° from [101]": 3.0}, "electron_density_of_states_mass_mₑ": 0.84, "effective_density_of_conduction_states_at_300_K_per_cm3": 1.9e+19, "conduction_bottom_at": "zone-boundary point k = (0.5, 0, 0)", "distance_to_the_next_conduction_band_of_its_spin_eV": 0.32, "distance_to_the_conduction_bottom_of_the_other_spin_eV": 0.6, "hole_mass_mₑ": 3.6, "hole_masses_by_direction_mₑ": {"at 14° from a": 2.4, "along b": 3.1, "at 14° from the normal to the ab plane": 13}, "hole_density_of_states_mass_mₑ": 3.3, "effective_density_of_valence_states_at_300_K_per_cm3": 1.5e+20, "valence_top_at": "near k = (0.47, 0, −0.15)", "distance_to_the_next_valence_band_of_its_spin_eV": 0.0, "distance_to_the_valence_top_of_the_other_spin_eV": 2.02}, "ground_state": {"method": "r²SCAN+U", "program": "dft", "energy_above_hull_meV_per_atom": 83, "magnetic_order": "ferromagnetic"}, "notes_on_the_results": {"notes": ["The valence band comes within 0.02 eV of its top at the zone-boundary point k = (0.5, 0, 0) too."], "on_the_method": {"known_error": "We have no test on magnets or on bands as narrow as its holes', whose masses depend strongly on the functional and the U, and whose real carriers often hop as small polarons."}}, "run_times": {"this_property": ["r²SCAN+U single point with band energies, 6 runs (20 atoms, 200 k-points, spin-polarised): from 22 s (bands at 1 k-point) to 54 s (bands at 320 k-points) on 16 vCPUs (AMD EPYC), summing to 3.8 min.", "BoltzTraP2, band interpolation and Boltzmann transport (20 atoms, 6 bands, 567 irreducible k-points): 7 s on 4 vCPUs (AMD EPYC).", "Together these used 62 vCPU-minutes."]}}